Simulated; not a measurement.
{"formula": "Mn4Ga2CN", "space_group": "P-3m1", "property": "orbital make-up of the electronic states", "method": {"name": "r²SCAN, with Löwdin's projections of the states", "program": "our DFT code", "known_error": "In our tests on 61 crystals, our DFT code and VASP agreed within 0.05 eV on a centre and 1 point on a share nine times in ten, but another choice of orbitals often changes a share by 10 to 60% of itself, and typically moves a centre by 0.1 eV, or by 0.3 for an early metal's d and 0.7 for a metal's p."}, "notes": ["Our DFT code projects the states on free atoms' orbitals, made orthogonal by Löwdin's method, and our own script averages over energy, so counts and shares are approximate.", "A shell's centre is the mean energy of the middle 80% of its filled states, over all its element's atoms, and its marks are the means around their 10% and 90% points. Its count includes its share of the bonds, so a formally empty shell has one too.", "What a shell has below the lowest energy that is counted, as in the 2s bands of N, O and F, is left out, so its count can be short.", "Energies are from the Fermi level, and states are counted down to −12 eV, or −17 for Ga 4s. A shell may have gaps between its marks, so its centre is a mean and needn't be a level. Weight in a distant band can pull a mark far out, and the centre too.", "Densities of states are of both spins, and are converged to about 5%, except beside narrow peaks and in dips. Those at the Fermi level are averaged over about 0.1 eV, so beside a steep edge they take in its tail.", "The rest of the states lies in shells that aren't named, such as most elements' outer s, or in no orbital, as between the atoms. Most metals' empty p shells aren't projected on, so their neighbours' counts and shares take in part of that weight.", "The remaining notes are on the crystal's structure and ground state.", "r²SCAN can give a metal moments that are too large, or that the real one lacks, and can choose the wrong order.", "r²SCAN's large moments on Mn made several metals' volumes over 5% too large in our tests."], "values": {"filled_shells": {"Mn 3d": {"electrons_per_atom": 5.5, "centre_eV": -3.09, "lower_mark_eV": -6.0, "upper_mark_eV": -1.0}, "Ga 4s": {"electrons_per_atom": 1.2, "centre_eV": -6.85, "lower_mark_eV": -10.0, "upper_mark_eV": -3.0}, "Ga 4p": {"electrons_per_atom": 2.3, "centre_eV": -3.74, "lower_mark_eV": -8.2, "upper_mark_eV": -1.1}, "C 2p": {"electrons_per_atom": 3.4, "centre_eV": -5.37, "lower_mark_eV": -7.1, "upper_mark_eV": -3.2}, "N 2p": {"electrons_per_atom": 4.4, "centre_eV": -5.71, "lower_mark_eV": -7.6, "upper_mark_eV": -1.6}}, "states_at_the_fermi_level_per_eV_per_atom": 0.25, "mean_states_per_eV_per_atom_in_ranges_from_the_fermi_level": {"−1.5 to 0 eV": 0.47, "−0.3 to 0 eV": 0.24, "0 to 0.3 eV": 0.37, "0 to 1.5 eV": 0.54}, "shares_at_the_fermi_level_percent": {"Mn 3d": 71, "Ga 4p": 15, "N 2p": 5, "C 2p": 2, "Ga 4s": 1, "the rest": 6}, "states_at_the_fermi_level_per_eV_per_atom_of_its_element": {"Mn 3d": 0.35, "Ga 4s": 0.01, "Ga 4p": 0.15, "C 2p": 0.044, "N 2p": 0.1}}, "structure": {"cell": {"a": 2.954, "c": 12.454}, "sites": [["Mn", "2d", "1/3", "2/3", 0.0839], ["Mn", "2d", "1/3", "2/3", 0.4125], ["Ga", "2d", "1/3", "2/3", 0.7523], ["C", "1a", 0, 0, 0], ["N", "1b", 0, 0, 0.5]], "relaxed_in": "r²SCAN", "starting_structure": "a calculated one from the Open Quantum Materials Database"}, "ground_state": {"method": "r²SCAN", "program": "our DFT code", "energy_above_hull_meV_per_atom": 41, "magnetic_order": "antiferromagnetic"}, "notes_on_the_results": {"notes": ["Within 1.5 eV of the Fermi level the density of states, per eV and atom and averaged over about 0.1 eV, is highest (0.76) at +1.35 eV. Within 1.5 eV of the Fermi level it is lowest (0.21) at −0.10 eV."]}, "run_times": {"this_property": ["Our DFT code, r²SCAN single point with density of states (16 atoms, 588 k-points, 2,028-point k-mesh for the density of states, spin-polarised): 41 s on 16 vCPUs (AMD EPYC)."]}}